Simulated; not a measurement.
{"material": "amorphous SiO₂/largely crystalline HfO₂ with an oxide layer of 75% P and 25% Ta", "family": "dipole layers between amorphous silica and largely crystalline hafnia", "design": {"dopant": "Ta", "codopant": "P", "share": 75}, "added_cations_1e14_per_cm2": {"P": 5.44, "Ta": 1.81}, "method": "Learned potentials made this structure. NEP89 quenched the two films, and PET-MAD relaxed them, and then, with every mass set to 25 u, melted the middle of the stack at 5000 K, held it at 3200 K for 4.5 ps, cooled it to 1400 K in 9 ps and then to 100 K, and relaxed it. r²SCAN at 500 eV (PAW, Γ point, dipole correction) then relaxed it for up to 12 steps, towards 0.12 eV/Å. Atoms tagged 0 stayed where the potentials put them, and those tagged 2 moved as one body. The undoped stacks' and crystalline oxides' values were calculated beforehand in the DFT code, with the same PAW files. A threshold shift is the vacuum step of a blank, which is the same stack with a layer of HfO₂, less this stack's. In trials with P alone, no chain of bonds joined the silica to the hafnia in 3 of 16 cells. The shift of such a cell is that of two separate faces with the oxide between them, and not of a bonded gate stack.", "check_against_measurements": "This method missed its check: for six elements, differences between mean shifts were 0.32 V off, where 0.25 was allowed and predicting no change gives 0.44. That supports a large change's direction, and not its size. The other quantities are unchecked.", "limits": "There is no silicon channel, gate metal or fixed charge, and the layer was put at the interface by hand. The potentials have no explicit long-range electrostatics. PET-MAD's energies favour large dipoles more than r²SCAN's do, so it probably exaggerates differences between layers. The slab's free faces can set its gap. The melt's height is fixed by an assumed volume for each oxide, which the added thickness mostly repeats.", "note": "This is one small glass. Its step scatters from glass to glass by 0.6 to 1.2 V, depending on the layer, so only the mean of many is a prediction. A state's shares are as the DFT code divides it among the atoms, and another division would give other shares.", "zero_of_the_shifts": "The blank only adds HfO₂ to HfO₂, which should shift nothing, yet its vacuum step lies 0.26 ± 0.05 V from that of the stack with no layer, for an unknown cause. So the zero of these shifts is unsure by about that much, and those from the blank were mostly more negative than the measured ones.", "r2SCAN": {"vacuum_step_hafnia_less_silica_eV": -1.803, "slab_gap_eV": 4.303, "highest_filled_state_shares": {"O": 0.94, "Si": 0.0, "Hf": 0.05, "P": 0.0, "Ta": 0.0}, "lowest_empty_state_shares": {"O": 0.34, "Si": 0.0, "Hf": 0.28, "P": 0.01, "Ta": 0.37}, "threshold_shift_V": 0.574, "largest_force_left_eV_per_angstrom": 0.636, "dopants": {"P": {"effective_coordination_number": 3.92, "oxygen_bond_angstrom": 1.538, "share_of_its_oxygens_on_Si": 0.05, "share_of_its_oxygens_on_Hf": 0.77}, "Ta": {"effective_coordination_number": 4.68, "oxygen_bond_angstrom": 1.916, "share_of_its_oxygens_on_Si": 0.0, "share_of_its_oxygens_on_Hf": 0.9}}, "Si_O_Si_bridges": 47, "oxygens_on_one_Si": 2, "O_O_bonds": 0}, "structure_from_the_learned_potentials": {"cell_angstrom": [10.5, 10.5, 30.0], "elements": "O Si O O Si Si O O O O O Si O Si O Si O O Si O O O O Si Si O Si O Si O Si O O O Si Si O O Si O O O Si O Si O Si Si Si O O O Si Si O O O Si O O O O O O O Si O O O O O O O O O Hf Hf O O O O O O O O Hf O O O O O O O Hf O O O O O O Hf Hf O O O O Hf O Hf Hf O O O Hf Hf O O O O Hf O O O Hf O Hf O O O Hf Hf Hf O Hf O Hf O Hf Hf Hf Hf O O Hf O P O O O O O O Ta O O P O O P P O P O O O O O P Ta O O O", "tags": "1000001100100110001011011011110010101011100100010011000011100010000010102122111222221221122212122111122111111221111212211121222222222211112211111111111111111111111111111111", "positions_angstrom": [[8.438, 9.405, 9.542], [5.124, 1.172, 6.141], [5.323, 3.706, 8.479], [8.865, 1.651, 5.844], [7.66, 2.62, 6.363], [10.136, 1.412, 6.814], [7.863, 1.294, 12.197], [3.784, 0.403, 10.258], [8.237, 4.099, 6.11], [4.528, 6.225, 8.485], [0.443, 8.347, 12.199], [8.641, 9.618, 7.971], [7.549, 8.554, 5.119], [3.568, 0.88, 11.79], [2.909, 2.352, 11.732], [0.167, 6.698, 8.505], [8.772, 8.165, 7.269], [3.753, 8.69, 8.946], [2.85, 9.973, 9.325], [9.89, 0.076, 7.692], [10.15, 5.807, 12.092], [5.075, 1.002, 12.419], [0.75, 8.021, 7.709], [9.925, 7.297, 11.486], [1.11, 9.785, 11.782], [2.434, 0.303, 8.005], [7.376, 8.617, 10.491], [8.333, 7.728, 11.491], [2.403, 3.672, 10.969], [3.383, 4.326, 9.894], [5.025, 7.752, 8.53], [9.002, 6.321, 5.301], [6.246, 1.742, 10.18], [10.246, 2.674, 7.843], [9.427, 1.513, 11.769], [6.013, 2.256, 8.676], [10.428, 0.33, 12.19], [3.163, 4.462, 7.082], [10.107, 2.984, 9.49], [1.074, 3.335, 10.114], [6.562, 9.741, 11.299], [3.552, 1.296, 5.761], [1.809, 5.321, 6.78], [2.496, 10.344, 12.49], [9.44, 5.14, 6.329], [1.423, 5.681, 8.332], [2.34, 0.419, 6.395], [9.313, 4.394, 11.909], [8.935, 7.883, 5.66], [7.305, 10.165, 7.246], [1.5, 9.676, 10.197], [9.948, 2.944, 12.382], [4.047, 4.688, 8.474], [1.264, 8.144, 6.16], [5.156, 1.198, 7.779], [0.493, 4.634, 6.059], [6.279, 7.832, 9.59], [6.445, 0.836, 11.524], [9.162, 4.155, 10.251], [9.471, 5.82, 7.806], [0.996, 1.225, 5.989], [10.416, 8.448, 5.256], [4.836, 10.342, 16.564], [2.024, 6.709, 5.913], [6.22, 2.295, 5.651], [6.49, 9.203, 6.198], [7.465, 2.416, 7.967], [5.609, 8.139, 7.054], [10.324, 7.188, 9.944], [2.268, 9.375, 5.872], [9.545, 1.612, 10.143], [5.518, 10.246, 5.464], [4.385, 4.974, 24.831], [8.41, 1.928, 20.583], [6.869, 10.223, 23.063], [8.344, 3.223, 24.45], [6.628, 8.143, 19.663], [1.959, 6.856, 19.736], [8.348, 8.341, 20.783], [1.62, 3.22, 23.064], [4.387, 8.472, 24.827], [6.866, 3.224, 23.067], [9.592, 3.232, 22.863], [4.388, 1.473, 24.828], [9.137, 7.272, 15.433], [5.754, 4.974, 23.358], [4.345, 10.225, 22.87], [2.99, 8.546, 21.118], [0.439, 8.337, 21.071], [1.62, 6.72, 23.066], [1.945, 1.468, 24.878], [9.639, 1.475, 24.816], [9.843, 0.044, 19.21], [0.506, 4.97, 23.349], [9.799, 7.336, 18.586], [7.199, 8.474, 24.878], [1.944, 4.968, 24.879], [2.666, 4.836, 15.985], [1.74, 9.321, 19.104], [1.356, 6.888, 16.312], [2.462, 3.273, 17.672], [0.509, 8.469, 23.347], [4.341, 6.725, 22.872], [2.692, 4.784, 21.359], [5.565, 8.616, 21.263], [2.944, 1.045, 20.5], [1.221, 0.806, 19.308], [0.544, 3.89, 17.241], [4.605, 10.415, 20.619], [0.51, 1.469, 23.346], [7.2, 1.472, 24.877], [10.425, 5.071, 21.274], [4.178, 2.345, 16.614], [8.916, 10.399, 20.859], [3.597, 3.091, 20.892], [1.945, 8.471, 24.878], [7.054, 10.308, 19.816], [6.868, 6.723, 23.068], [1.622, 10.22, 23.061], [9.394, 6.619, 20.377], [8.189, 4.664, 13.048], [5.432, 5.136, 17.305], [9.638, 4.975, 24.823], [7.415, 1.596, 18.786], [9.64, 8.472, 24.818], [8.345, 6.721, 24.451], [4.34, 3.228, 22.872], [9.592, 6.724, 22.862], [7.198, 4.973, 24.881], [3.09, 3.219, 24.456], [8.346, 10.221, 24.448], [5.757, 1.472, 23.356], [9.595, 10.224, 22.862], [3.092, 10.219, 24.454], [1.951, 1.431, 17.619], [4.918, 6.031, 15.648], [5.347, 1.616, 21.272], [3.661, 6.413, 20.955], [3.092, 6.719, 24.456], [5.758, 8.473, 23.356], [10.066, 3.192, 20.689], [5.252, 4.82, 21.088], [3.97, 3.854, 19.043], [8.565, 5.457, 14.855], [3.483, 7.004, 11.965], [1.549, 5.701, 15.325], [9.169, 2.331, 17.888], [1.424, 2.99, 19.62], [9.456, 4.461, 19.073], [2.164, 6.434, 14.068], [0.296, 1.334, 21.245], [6.712, 6.064, 15.08], [5.826, 4.962, 19.154], [6.598, 8.636, 17.575], [0.26, 5.064, 14.896], [5.12, 8.977, 17.341], [7.43, 6.181, 19.697], [6.632, 1.577, 16.8], [9.583, 3.793, 17.67], [5.161, 1.335, 17.131], [6.845, 3.436, 19.104], [1.756, 8.294, 20.214], [5.183, 1.227, 18.677], [2.338, 4.737, 12.238], [8.677, 4.47, 16.637], [4.31, 5.37, 13.775], [4.964, 6.758, 19.431], [3.172, 5.913, 12.88], [10.244, 7.873, 16.814], [4.484, 7.897, 16.46], [10.444, 9.578, 16.631], [4.583, 9.191, 18.769]]}, "structure_after_r2SCAN": {"cell_angstrom": [10.5, 10.5, 30.0], "elements": "O Si O O Si Si O O O O O Si O Si O Si O O Si O O O O Si Si O Si O Si O Si O O O Si Si O O Si O O O Si O Si O Si Si Si O O O Si Si O O O Si O O O O O O O Si O O O O O O O O O Hf Hf O O O O O O O O Hf O O O O O O O Hf O O O O O O Hf Hf O O O O Hf O Hf Hf O O O Hf Hf O O O O Hf O O O Hf O Hf O O O Hf Hf Hf O Hf O Hf O Hf Hf Hf Hf O O Hf O P O O O O O O Ta O O P O O P P O P O O O O O P Ta O O O", "tags": "1000001100100110001011011011110010101011100100010011000011100010000010102122111222221221122212122111122111111221111212211121222222222211112211111111111111111111111111111111", "positions_angstrom": [[8.412, 9.43, 9.541], [5.124, 1.172, 6.141], [5.323, 3.706, 8.479], [8.865, 1.651, 5.844], [7.66, 2.62, 6.363], [10.136, 1.412, 6.814], [7.777, 1.268, 12.251], [3.729, 0.421, 10.279], [8.237, 4.099, 6.11], [4.528, 6.225, 8.485], [0.323, 8.412, 12.192], [8.641, 9.618, 7.971], [7.549, 8.554, 5.119], [3.523, 0.888, 11.816], [2.961, 2.404, 11.786], [0.167, 6.698, 8.505], [8.772, 8.165, 7.269], [3.753, 8.69, 8.946], [2.834, 9.969, 9.325], [9.89, 0.076, 7.692], [9.92, 5.872, 12.107], [5.024, 0.978, 12.455], [0.75, 8.021, 7.709], [9.826, 7.351, 11.466], [1.041, 9.82, 11.754], [2.434, 0.303, 8.005], [7.324, 8.659, 10.466], [8.247, 7.783, 11.482], [2.31, 3.512, 10.827], [3.312, 4.265, 9.845], [5.025, 7.752, 8.53], [9.002, 6.321, 5.301], [6.2, 1.766, 10.198], [10.246, 2.674, 7.843], [9.305, 1.542, 11.75], [6.013, 2.256, 8.676], [10.382, 0.408, 12.116], [3.163, 4.462, 7.082], [10.087, 2.892, 9.452], [1.116, 2.867, 9.989], [6.471, 9.764, 11.25], [3.552, 1.296, 5.761], [1.809, 5.321, 6.78], [2.415, 10.376, 12.492], [9.44, 5.14, 6.329], [1.423, 5.681, 8.332], [2.34, 0.419, 6.395], [9.212, 4.431, 11.758], [8.935, 7.883, 5.66], [7.305, 10.165, 7.246], [1.475, 9.668, 10.185], [9.799, 2.996, 12.327], [4.047, 4.688, 8.474], [1.264, 8.144, 6.16], [5.156, 1.198, 7.779], [0.493, 4.634, 6.059], [6.264, 7.821, 9.585], [6.373, 0.846, 11.534], [9.346, 4.22, 10.121], [9.471, 5.82, 7.806], [0.996, 1.225, 5.989], [10.416, 8.448, 5.256], [3.831, 9.695, 15.837], [2.024, 6.709, 5.913], [6.22, 2.295, 5.651], [6.49, 9.203, 6.198], [7.465, 2.416, 7.967], [5.609, 8.139, 7.054], [10.286, 7.191, 9.943], [2.268, 9.375, 5.872], [9.298, 1.647, 10.123], [5.518, 10.246, 5.464], [3.098, 4.123, 24.116], [7.114, 1.091, 20.029], [5.582, 9.372, 22.348], [7.057, 2.372, 23.735], [5.44, 7.318, 19.004], [0.705, 6.015, 19.104], [7.138, 7.504, 20.119], [0.332, 2.369, 22.349], [3.1, 7.621, 24.112], [5.579, 2.373, 22.353], [8.305, 2.381, 22.148], [3.1, 0.622, 24.113], [8.546, 7.028, 15.11], [4.467, 4.123, 22.643], [3.058, 9.374, 22.156], [1.758, 7.801, 20.341], [-0.801, 7.528, 20.414], [0.332, 5.869, 22.352], [0.658, 0.617, 24.163], [8.352, 0.624, 24.101], [8.219, -0.63, 18.37], [-0.781, 4.12, 22.634], [8.681, 6.755, 17.974], [5.912, 7.623, 24.164], [0.657, 4.117, 24.164], [1.854, 4.435, 15.681], [0.289, 8.4, 18.358], [0.601, 6.594, 16.057], [1.552, 2.592, 16.969], [-0.778, 7.618, 22.632], [3.054, 5.874, 22.157], [1.589, 3.978, 20.595], [4.259, 7.679, 20.543], [1.63, 0.053, 19.481], [-0.15, 0.003, 18.174], [-0.348, 3.296, 16.647], [3.295, 9.546, 19.898], [-0.778, 0.618, 22.632], [5.913, 0.621, 24.163], [9.211, 4.17, 20.604], [3.27, 1.704, 15.89], [7.635, 9.546, 20.208], [2.203, 2.133, 20.156], [0.658, 7.62, 24.163], [5.747, 9.491, 19.288], [5.581, 5.872, 22.353], [0.335, 9.37, 22.346], [8.268, 5.792, 19.688], [7.826, 4.611, 12.59], [4.601, 4.277, 16.705], [8.351, 4.124, 24.109], [6.431, 0.682, 18.127], [8.352, 7.621, 24.104], [7.058, 5.87, 23.736], [3.052, 2.378, 22.158], [8.305, 5.873, 22.147], [5.91, 4.122, 24.166], [1.803, 2.368, 23.742], [7.059, 9.371, 23.733], [4.47, 0.622, 22.641], [8.308, 9.373, 22.147], [1.805, 9.368, 23.739], [0.958, 0.797, 16.779], [4.272, 5.477, 15.225], [3.9, 0.795, 20.564], [2.546, 5.607, 20.195], [1.804, 5.868, 23.742], [4.47, 7.623, 22.641], [8.827, 2.315, 19.905], [4.209, 4.146, 20.469], [2.946, 2.953, 18.451], [7.925, 5.204, 14.474], [2.947, 6.924, 11.915], [0.842, 5.422, 15.067], [8.406, 1.736, 17.566], [0.31, 2.127, 18.96], [8.459, 3.97, 18.378], [1.569, 6.138, 13.866], [-0.981, 0.427, 20.433], [6.076, 5.767, 14.751], [4.827, 4.072, 18.591], [5.488, 8.003, 16.985], [-0.452, 4.839, 14.591], [4.026, 8.354, 16.66], [6.319, 5.371, 19.035], [5.722, 0.851, 16.099], [8.695, 3.208, 17.056], [4.234, 0.672, 16.407], [5.908, 2.606, 18.431], [0.496, 7.454, 19.547], [4.227, 0.488, 17.935], [1.748, 4.659, 11.854], [7.81, 3.717, 15.922], [3.659, 4.942, 13.396], [3.823, 5.9, 18.63], [2.565, 5.727, 12.646], [9.524, 7.654, 16.553], [3.463, 7.264, 15.761], [9.679, 9.442, 16.392], [3.327, 8.475, 18.018]]}, "run_times": ["melt and quench of 2 cells with the learned potential PET-MAD, 64 runs (172 atoms): 2,113 to 5,304 s each on 4 vCPUs (AMD EPYC, Intel Xeon).", "r²SCAN relaxation, 128 runs (172 atoms): 117 to 1,075 s each on 16 vCPUs (AMD EPYC, Intel Xeon).", "HSE06 single point, 4 runs (172 atoms): 440 to 732 s each on 16 vCPUs (AMD EPYC, Intel Xeon)."]}